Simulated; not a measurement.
{"formula": "GaAl2As3", "space_group": "Cc", "property": "Seebeck coefficient against doping and temperature", "of": {"carriers": "holes"}, "method": {"name": "Boltzmann equation at a constant relaxation time, on HSE06's bands with spin–orbit coupling, as our own script fitted them to its levels and r²SCAN's", "program": "The DFT code and BoltzTraP2 26.3.1"}, "notes": ["BoltzTraP2 interpolated the bands from 521 k-points that symmetry leaves distinct, and misses further points near the edges by about 3 meV.", "Each mass is that of one parabolic band with as many holes and the same conductivity or Seebeck coefficient.", "The values without an axis are for grains of all orientations side by side. In so low a symmetry the axes are the conductivity's principal ones, which are found anew at each doping and temperature.", "While one sign of carrier conducts, the coefficient depends on how the relaxation time changes with energy, and not on its length. The second set of values has scattering in proportion to the density of states, which in doped crystals missed measurements by more, nearly always falling short, and sometimes had the wrong sign.", "Doping only moves the Fermi level in the static crystal's bands, which is crude at 10²¹ per cm³. Phonon drag and polarons are left out, and whether the crystal can be so doped or so heated isn't calculated.", "The remaining notes are on the crystal's structure and ground state.", "The gap in r²SCAN is typically 20 to 30% too narrow, by our tests."], "caution": "Some of these results are doubtful; see the notes after them.", "structure": {"cell": {"a": 6.948, "b": 12.043, "c": 6.948, "beta": 109.41}, "sites": [["Ga", "4a", 0, 0.0831, 0], ["Al", "4a", 0.0001, 0.2499, 0.4999], ["Al", "4a", 0.4993, 0.0834, 0.4999], ["As", "4a", 0.3745, 0.4166, 0.1248], ["As", "4a", 0.3749, 0.2501, 0.6251], ["As", "4a", 0.3752, 0.0834, 0.125]], "relaxed_in": "r²SCAN", "starting_structure": "a calculated one from the Alexandria database"}, "values": {"net_doping_per_cm3": [1e+18, 1e+19, 1e+20, 1e+21], "seebeck_coefficient_microvolt_per_K": {"300 K": [490, 299, 127, 44], "600 K": [595, 398, 211, 84], "900 K": [660, 462, 271, 118]}, "seebeck_coefficient_with_scattering_by_density_of_states_microvolt_per_K": {"300 K": [351, 186, 83, 20], "600 K": [502, 309, 142, 43], "900 K": [573, 377, 193, 65]}, "seebeck_coefficient_by_axis_microvolt_per_K": {"best conducting": {"300 K": [490, 298, 125, 42], "600 K": [592, 396, 213, 83], "900 K": [661, 463, 271, 117]}, "second": {"300 K": [489, 300, 130, 45], "600 K": [598, 400, 209, 86], "900 K": [658, 461, 270, 118]}, "third": {"300 K": [492, 301, 127, 44], "600 K": [595, 398, 211, 85], "900 K": [660, 463, 271, 119]}}, "conductivity_over_relaxation_time_1e18_per_ohm_m_s": {"300 K": [0.052, 0.51, 5.2, 46], "600 K": [0.05, 0.5, 5.0, 46], "900 K": [0.049, 0.49, 4.8, 46]}, "conductivity_over_relaxation_time_by_axis_1e18_per_ohm_m_s": {"best conducting": {"300 K": [0.054, 0.53, 5.3, 48], "600 K": [0.052, 0.52, 5.1, 47], "900 K": [0.05, 0.5, 5.0, 47]}, "second": {"300 K": [0.052, 0.51, 5.2, 46], "600 K": [0.051, 0.51, 5.1, 47], "900 K": [0.05, 0.5, 4.9, 46]}, "third": {"300 K": [0.049, 0.49, 4.9, 44], "600 K": [0.048, 0.48, 4.8, 44], "900 K": [0.047, 0.47, 4.6, 44]}}, "undoped_seebeck_coefficient_microvolt_per_K": {"900 K": -252}, "undoped_seebeck_coefficient_with_scattering_by_density_of_states_microvolt_per_K": {"900 K": -341}, "undoped_seebeck_coefficient_by_axis_microvolt_per_K": {"best conducting": {"900 K": -266}, "second": {"900 K": -244}, "third": {"900 K": -247}}, "undoped_conductivity_over_relaxation_time_1e18_per_ohm_m_s": {"900 K": 4e-05}, "undoped_conductivity_over_relaxation_time_by_axis_1e18_per_ohm_m_s": {"best conducting": {"900 K": 4.1e-05}, "second": {"900 K": 4.1e-05}, "third": {"900 K": 3.9e-05}}, "undoped_carriers_of_each_sign_per_cm3": {"900 K": 350000000000000.0}, "fermi_level_below_the_valence_band_top_eV": {"300 K": [-0.06, 0.0, 0.09, 0.32], "600 K": [-0.2, -0.08, 0.06, 0.31], "900 K": [-0.37, -0.19, 0.0, 0.29]}, "conductivity_mass_in_electron_masses": {"300 K": [0.54, 0.55, 0.55, 0.61], "600 K": [0.56, 0.56, 0.57, 0.61], "900 K": [0.58, 0.58, 0.58, 0.62]}, "seebeck_mass_in_electron_masses": {"300 K": [0.97, 1.0, 1.0, 1.5], "600 K": [1.1, 1.1, 1.1, 1.5], "900 K": [1.2, 1.2, 1.2, 1.5]}, "highest_power_factor_over_relaxation_time_1e10_W_per_m_K2_s": {"300 K": 8.8, "600 K": 33, "900 K": 63}, "doping_at_that_power_factor_per_cm3": {"300 K": 1e+21, "600 K": 1e+21, "900 K": 1e+21}, "seebeck_coefficient_at_that_power_factor_microvolt_per_K": {"300 K": 44, "600 K": 84, "900 K": 118}, "with_a_coefficient_of_at_least_100_microvolt_per_K": {"highest_power_factor_over_relaxation_time_1e10_W_per_m_K2_s": {"300 K": 8.3, "600 K": 31}, "doping_at_that_power_factor_per_cm3": {"300 K": 9e+19, "600 K": 7e+20}, "seebeck_coefficient_at_that_power_factor_microvolt_per_K": {"300 K": 132, "600 K": 101}}, "gap_of_these_bands_eV": 1.97}, "ground_state": {"method": "r²SCAN", "program": "dft", "energy_above_hull_meV_per_atom": 3, "magnetic_order": "none"}, "notes_on_the_results": {"notes": ["The bands are r²SCAN's, corrected by a fit to HSE06's own levels at 50 k-points. Near the edges the fit misses a point that is left out of it by about 11 meV, on average.", "The bands have a gap of 1.97 eV, against a gap of 1.69 eV in r²SCAN with spin–orbit coupling.", "Within 0.3 eV of their top, the valence bands have maxima at Γ (one valley, shared by 2 bands).", "The undoped values hang on the gap, and the coefficient above all on the assumption that electrons and holes have the same relaxation time. At 900 K they hold only for a perfect crystal, since a real one's defects can outnumber so few carriers. At 900 K the coefficient can be tens of μV/K off, since the sums count no state over 18 kT from the Fermi level. At 300 and 600 K the gap is too wide for the sums to give them.", "The highest power factor is sought among the dopings of 10¹⁷ to 10²¹ per cm³ that give the coefficient the carriers' own sign, and leave the Fermi level within 0.5 eV of the gap. At 300, 600 and 900 K it is still rising at one of those limits. At 300 and 600 K its coefficient is under 100 μV/K in size, so the carriers' own conduction of heat would leave a poor thermoelectric."], "on_the_method": {"known_error": "In our only tests with gaps over 1 eV in r²SCAN, on three oxides and TiCoSb, whose gaps reach 2.2 eV, it fell short of all 14 measured coefficients, typically by a third."}}, "run_times": {"this_property": ["r²SCAN+SOC single point with band energies, 10 runs (12 atoms, 36 k-points): from 19 s (bands at 5 k-points) to 99 s (bands at 83 k-points) on 16 vCPUs, summing to 8.3 min.", "Gaussian-process model of a hybrid's correction to the bands, 4 runs: 2 to 3 s each on 4 vCPUs (AMD EPYC), summing to 11 s.", "HSE06+SOC single point with band energies, 3 runs (12 atoms, 18 k-points, light settings): from 4.4 min to 8.3 min (both of those: bands at 12 k-points) on 16 vCPUs (AMD EPYC), summing to 19 min.", "BoltzTraP2, band interpolation and Boltzmann transport (12 atoms, 20 bands, 521 irreducible k-points): 28 s on 4 vCPUs (AMD EPYC).", "BoltzTraP2, band interpolation and search for valleys (12 atoms, 20 bands, 521 irreducible k-points): 23 s on 4 vCPUs (AMD EPYC).", "Together these used 7.3 vCPU-hours."]}}